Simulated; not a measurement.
{"formula": "(NH4)2Mg3(HPO4)4·8H2O", "space_group": "P-1", "property": "relaxed structure and formation energy", "method": {"name": "r²SCAN+rVV10", "program": "dft", "known_error": "On layered crystals in our tests, it missed measured formation enthalpies by 0.08 eV per atom and volumes by 1.9% on average. Its competing phases and elements may have used any of our builds. Put on one zero, their energies agreed within 0.13 meV per atom in nine of ten, but about one magnetic run in fifty ended in another state."}, "notes": ["The hull is built from a list of measured and predicted phases of these elements, in the same method. Most of those were relaxed by a learned potential and then loosely by DFT, which in a few left the potential's cell as it was.", "The formation energy leaves out zero-point energy, which matters with so much hydrogen, and in our tests those of compounds rich in N–H bonds lay 0.06 to 0.19 eV per atom below their measured enthalpies.", "A label such as H1 counts that element's sites, in the structure's order.", "Our list of phases has no other structure of this formula, so none was compared.", "The gap in r²SCAN+rVV10 is typically 20 to 30% too narrow, by our tests."], "structure": {"cell": {"a": 6.658, "b": 7.552, "c": 10.673, "alpha": 105.26, "beta": 96.99, "gamma": 98.3}, "sites": [["N", "2i", 0.3149, 0.5292, 0.2099], ["H", "2i", 0.0154, 0.7774, 0.7222], ["H", "2i", 0.1014, 0.8207, 0.4134], ["H", "2i", 0.1522, 0.3782, 0.7309], ["H", "2i", 0.1841, 0.2691, 0.9093], ["H", "2i", 0.1786, 0.4344, 0.18], ["H", "2i", 0.2665, 0.0511, 0.2342], ["H", "2i", 0.2883, 0.8795, 0.1166], ["H", "2i", 0.2995, 0.9645, 0.4167], ["H", "2i", 0.3025, 0.6335, 0.2918], ["H", "2i", 0.3036, 0.1189, 0.6572], ["H", "2i", 0.3248, 0.0658, 0.7875], ["H", "2i", 0.3425, 0.5863, 0.134], ["H", "2i", 0.3791, 0.2178, 0.9784], ["H", "2i", 0.4312, 0.459, 0.2316], ["Mg", "1a", 0, 0, 0], ["Mg", "2i", 0.3371, 0.7644, 0.5995], ["P", "2i", 0.2021, 0.303, 0.4682], ["P", "2i", 0.2457, 0.6588, 0.871], ["O", "2i", 0.0162, 0.7796, 0.6288], ["O", "2i", 0.0627, 0.7629, 0.8723], ["O", "2i", 0.1467, 0.4412, 0.827], ["O", "2i", 0.1599, 0.2553, 0.5945], ["O", "2i", 0.1971, 0.966, 0.1492], ["O", "2i", 0.2301, 0.1709, 0.9438], ["O", "2i", 0.2531, 0.84, 0.4271], ["O", "2i", 0.2586, 0.5069, 0.4806], ["O", "2i", 0.3548, 0.1892, 0.4038], ["O", "2i", 0.3713, 0.7011, 0.0078], ["O", "2i", 0.3808, 0.0482, 0.7056], ["O", "2i", 0.3762, 0.6926, 0.7695]], "relaxed_in": "r²SCAN+rVV10", "before_relaxation": {"source": "a measured one from the Crystallography Open Database", "space_group": "P-1", "cell": {"a": 6.702, "b": 7.67, "c": 10.728, "alpha": 104.74, "beta": 96.97, "gamma": 97.87}, "sites": [["N", "2i", 0.3144, 0.5266, 0.2094], ["H", "2i", 0.005, 0.779, 0.705], ["H", "2i", 0.124, 0.818, 0.411], ["H", "2i", 0.16, 0.413, 0.752], ["H", "2i", 0.184, 0.258, 0.909], ["H", "2i", 0.194, 0.447, 0.182], ["H", "2i", 0.267, 0.053, 0.225], ["H", "2i", 0.286, 0.896, 0.119], ["H", "2i", 0.29, 0.943, 0.421], ["H", "2i", 0.313, 0.62, 0.278], ["H", "2i", 0.314, 0.107, 0.661], ["H", "2i", 0.324, 0.049, 0.769], ["H", "2i", 0.34, 0.569, 0.147], ["H", "2i", 0.356, 0.228, 0.973], ["H", "2i", 0.417, 0.462, 0.226], ["Mg", "1a", 0, 0, 0], ["Mg", "2i", 0.3378, 0.7595, 0.5972], ["P", "2i", 0.2062, 0.3076, 0.4712], ["P", "2i", 0.2486, 0.6659, 0.8717], ["O", "2i", 0.0107, 0.7702, 0.6233], ["O", "2i", 0.0701, 0.7718, 0.8728], ["O", "2i", 0.1478, 0.4545, 0.8277], ["O", "2i", 0.1652, 0.2637, 0.5979], ["O", "2i", 0.2031, 0.971, 0.1476], ["O", "2i", 0.2239, 0.177, 0.945], ["O", "2i", 0.2505, 0.8395, 0.4263], ["O", "2i", 0.2623, 0.5074, 0.4816], ["O", "2i", 0.3559, 0.1943, 0.4072], ["O", "2i", 0.3725, 0.7039, 0.0067], ["O", "2i", 0.3745, 0.0389, 0.7009], ["O", "2i", 0.3794, 0.6975, 0.7708]]}}, "values": {"formation_energy_eV_per_atom": -1.565, "energy_above_hull_meV_per_atom": 0, "cohesive_energy_eV_per_atom": 4.24, "band_gap_eV": 5.82, "gap_is_direct": false, "least_direct_gap_eV": 5.83, "density_g_per_cm3": 2.09, "volume_Å3_per_atom": 8.28, "magnetic_order": "none", "dimensions_of_bonding": 2, "is_polar": false, "nearest_neighbours_Å": {"H–O": 0.98, "N–H": 1.03, "P–O": 1.5, "Mg–O": 1.98}, "neighbours": {"N": "4 H (2 at 1.03 and 2 at 1.04 Å)", "H1, H2, H3, H7, H8, H10 and H13": "1 O at 0.98 to 1.02 Å, facing 1 O at 1.52 to 1.74 Å (O–H···O 158 to 173°)", "H4, H6 and H11": "1 O at 0.98 Å, facing 1 O at 1.78 to 1.87 Å (O–H···O 164 to 169°)", "H5, H9, H12 and H14": "1 N at 1.03 to 1.04 Å, facing 1 O at 1.80 to 1.94 Å (N–H···O 167 to 174°)", "Mg1 and Mg2": "6 O at 1.98 to 2.21 Å [MgO₆ octahedron, uneven bonds, angles 81 to 100°]", "P1 and P2": "4 O at 1.50 to 1.61 Å", "O1": "1 H at 1.00 Å, 1 P at 1.61 Å and 1 Mg at 2.21 Å", "O2, O8, O9 and O12": "1 P at 1.50 to 1.54 Å and 1 Mg at 1.98 to 2.08 Å", "O3": "1 H at 1.02 Å and 1 P at 1.60 Å", "O4": "1 H at 1.52 Å (bonded to another atom) and 1 P at 1.53 Å", "O5, O6, O7 and O11": "2 H at 0.98 to 0.99 Å (103 to 108° apart) and 1 Mg at 2.03 to 2.11 Å", "O10": "1 P at 1.52 Å"}, "lowest_mixture_of_other_formulas": [{"formula": "MgHPO4·3H2O", "space_group": "Pbca", "share_of_atoms": 0.682, "formation_energy_eV_per_atom": -1.685, "structure_is_from": "the Materials Project"}, {"formula": "(NH4)2HPO4", "space_group": "P2_1/c", "share_of_atoms": 0.262, "formation_energy_eV_per_atom": -1.097, "structure_is_from": "the Materials Project"}, {"formula": "Mg2P2O7·2H2O", "space_group": "P2_1/c", "share_of_atoms": 0.056, "formation_energy_eV_per_atom": -2.218, "structure_is_from": "the Materials Project"}], "energy_above_that_mixture_meV_per_atom": -4}, "measured": ["Measured at an unlisted temperature: a = 6.702 Å, b = 7.670 Å, c = 10.728 Å, α = 104.74°, β = 96.97° and γ = 97.87° (Catti and Franchini-Angela, Acta Crystallographica B, 1976; COD 9011168). The relaxed volume is 3.1% smaller. In the measured cell, the relaxed fractional coordinates put every atom but H within 0.10 Å of its measured place, and every H within 0.30 Å. A measured place of H is often rough, above all where it was found with X-rays, which hardly see H and put it too near the atom that it is bonded to.", "Measured: density 2.03 g/cm³ (hannayite, calculated from X-ray cell).", "Measured: density 2.03 g/cm³ (hannayite, measured specific gravity).", "Measured: volume 8.54 Å³/atom (diffraction)."], "notes_on_the_results": {"notes": ["DFT reaches this structure both by itself and after a learned potential has taken the relaxation's first steps. No distortion of lower symmetry was looked for, except any that an order of spins or orbitals brings, so the crystal may be unstable against one.", "Through its 6 O, Mg1 shares corners with 2 P. Through its 6 O, Mg2 shares corners with 4 P. Through its 4 O, P1 shares corners with 3 Mg. Through its 4 O, P2 shares corners with 2 Mg. That count leaves out N.", "The strongest bonds, judged by their lengths, form layers and separate NH₄ groups, and the shortest contact between those is H–O at 1.71 Å. That joins two of one kind of part, and not parts of different kinds. Between atoms other than H it is O–O at 2.69 Å.", "The formation energy is relative to N₂ molecules, H₂ molecules, hcp Mg, black P (measured enthalpies usually start from red P or else from white P, which lies higher) and O₂ molecules.", "The relaxed crystal is itself among the listed phases, one from the Materials Project, and the Materials Project or the COD lists a sample in its space group.", "No moments survive from a start with parallel spins.", "The band gap is indirect, from a point near k = (0.29, −0.37, 0.02) to Γ. The least direct gap lies at Γ. Here k is in the reciprocal axes of the conventional cell."]}, "run_times": {"relaxation_and_ground_state": ["The learned potential PET-MAD, first guess at the structure, which DFT may not use (61 atoms): 19 s on 4 vCPUs (Intel Xeon).", "r²SCAN+rVV10 single point, 2 runs (61 atoms, 24 k-points, spin-polarised): 20 to 21 s each on 16 vCPUs (AMD EPYC).", "r²SCAN+rVV10 relaxation, 4 runs (61 atoms): from 15 s (18 k-points, 5 steps) to 49 s (96 k-points, 2 steps) on 16 vCPUs (AMD EPYC), summing to 1.9 min.", "r²SCAN+rVV10 single point with band energies, 2 runs (61 atoms, 24 k-points): 19 s (bands at 22 k-points) and 27 s (bands at 91 k-points) on 16 vCPUs (AMD EPYC).", "Together these used 55 vCPU-minutes."]}}